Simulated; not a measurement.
{"series": "Wet etching by HF, with 2 further water molecules: Si–OSiH₃, with OH or OSiH₃ on the centre", "what_changes": "the number of OSiH₃ groups on the centre", "about": "These values are gathered from the members' own records, and the series may have further members that aren't given here. A pair of members is compared in the methods that have both. The methods disagree on it if two put it in opposite orders, each by more than any stated margin, and it's otherwise too close to tell if one is within that margin. Signs are counted likewise. A percentage is null where the mean size is within the margin. Agreement between methods doesn't show that they're right.", "quantities": [{"quantity": "the free-energy barrier at 25 °C, in kJ/mol, as the largest rise from the separate reactants, their complex or an intermediate", "methods_and_checks": ["Each cluster is a free molecule, whose name gives the bond that breaks after a dash, or as atoms 1 and 2 of its SMILES, and one step's rate isn't a film's etch rate. The functionals' values are def2-TZVPD single points by PySCF 2.15.1, in SMD water unless another continuum is named, on B3LYP-D4's structures, which a learned potential proposed, and with B3LYP-D4's vibrations. Any CCSD(T) is Psi4 1.11's DLPNO, with MP2's correction to the basis limit and ωB97M-V's solvation. The separate reactants are the cluster alone, and the etchant with its waters, each at 1 mol/L but for water, which is pure. Every method's barrier is along the path whose top is the lowest found by ωB97M-V, though it may start from a minimum beside that path, and every method's highest free energy is on that same path, which needn't be the lowest by the other methods. These calculations missed their check against measurements. ωB97M-V's barriers are 13 kJ/mol (17%) off on average for molecules in water, and order 49 of 53 clearly different pairs rightly, but its differences are about as far off as the measured ones are large. Against films' etch rates it's 27 kJ/mol (30%) off for Si, Ge and their compounds, and 44 (54%) too low for metals' oxides. It orders only 24 of 35 clear pairs of films rightly, and wrongly makes nitride faster than silica in dilute HF, and Ge slower than Si in H₂O₂."], "members": [{"member": "Si(OH)₃–OSiH₃", "note": "Associative.", "ωB97M-V": 62.0, "PBE0-D3(BJ)": 63.3, "r²SCAN-D4": 52.0, "LC-ωPBE-D3(BJ)": 67.0, "CCSD(T)": 72.3, "ωB97M-V in C-PCM": 72.8}, {"member": "Si(OSiH₃)(OH)₂–OSiH₃", "note": "Associative.", "ωB97M-V": 65.0, "PBE0-D3(BJ)": 67.5, "r²SCAN-D4": 55.2, "LC-ωPBE-D3(BJ)": 70.3, "CCSD(T)": 78.0, "ωB97M-V in C-PCM": 76.9}], "agreement": {"margin": 4.0, "all methods": {"on_each_member's_sign": {"agree": 2, "disagree": 0}, "on_each_pair's_order": {"agree": 0, "disagree": 0, "too_close_to_tell": 1}}, "PBE0-D3(BJ) against ωB97M-V": {"on_each_member's_sign": {"agree": 2, "disagree": 0}, "on_each_pair's_order": {"agree": 0, "disagree": 0, "too_close_to_tell": 1}, "mean_difference": 1.9, "mean_absolute_difference_as_percent_of_the_mean_size": 3.0, "mean_absolute_difference_in_changes_between_members_as_percent_of_their_mean_size": null}, "r²SCAN-D4 against ωB97M-V": {"on_each_member's_sign": {"agree": 2, "disagree": 0}, "on_each_pair's_order": {"agree": 0, "disagree": 0, "too_close_to_tell": 1}, "mean_difference": -9.9, "mean_absolute_difference_as_percent_of_the_mean_size": 15.6, "mean_absolute_difference_in_changes_between_members_as_percent_of_their_mean_size": null}, "LC-ωPBE-D3(BJ) against ωB97M-V": {"on_each_member's_sign": {"agree": 2, "disagree": 0}, "on_each_pair's_order": {"agree": 0, "disagree": 0, "too_close_to_tell": 1}, "mean_difference": 5.15, "mean_absolute_difference_as_percent_of_the_mean_size": 8.1, "mean_absolute_difference_in_changes_between_members_as_percent_of_their_mean_size": null}, "CCSD(T) against ωB97M-V": {"on_each_member's_sign": {"agree": 2, "disagree": 0}, "on_each_pair's_order": {"agree": 0, "disagree": 0, "too_close_to_tell": 1}, "mean_difference": 11.6, "mean_absolute_difference_as_percent_of_the_mean_size": 18.3, "mean_absolute_difference_in_changes_between_members_as_percent_of_their_mean_size": null}, "ωB97M-V in C-PCM against ωB97M-V": {"on_each_member's_sign": {"agree": 2, "disagree": 0}, "on_each_pair's_order": {"agree": 0, "disagree": 0, "too_close_to_tell": 1}, "mean_difference": 11.4, "mean_absolute_difference_as_percent_of_the_mean_size": 17.9, "mean_absolute_difference_in_changes_between_members_as_percent_of_their_mean_size": null}}}, {"quantity": "the path's highest free energy above the separate reactants at 25 °C, in kJ/mol", "methods_and_checks": ["Each cluster is a free molecule, whose name gives the bond that breaks after a dash, or as atoms 1 and 2 of its SMILES, and one step's rate isn't a film's etch rate. The functionals' values are def2-TZVPD single points by PySCF 2.15.1, in SMD water unless another continuum is named, on B3LYP-D4's structures, which a learned potential proposed, and with B3LYP-D4's vibrations. Any CCSD(T) is Psi4 1.11's DLPNO, with MP2's correction to the basis limit and ωB97M-V's solvation. The separate reactants are the cluster alone, and the etchant with its waters, each at 1 mol/L but for water, which is pure. Every method's barrier is along the path whose top is the lowest found by ωB97M-V, though it may start from a minimum beside that path, and every method's highest free energy is on that same path, which needn't be the lowest by the other methods. These calculations missed their check against measurements. ωB97M-V's barriers are 13 kJ/mol (17%) off on average for molecules in water, and order 49 of 53 clearly different pairs rightly, but its differences are about as far off as the measured ones are large. Against films' etch rates it's 27 kJ/mol (30%) off for Si, Ge and their compounds, and 44 (54%) too low for metals' oxides. It orders only 24 of 35 clear pairs of films rightly, and wrongly makes nitride faster than silica in dilute HF, and Ge slower than Si in H₂O₂."], "members": [{"member": "Si(OH)₃–OSiH₃", "ωB97M-V": 62.0, "PBE0-D3(BJ)": 63.3, "r²SCAN-D4": 52.0, "LC-ωPBE-D3(BJ)": 67.0, "CCSD(T)": 72.3, "ωB97M-V in C-PCM": 72.8}, {"member": "Si(OSiH₃)(OH)₂–OSiH₃", "ωB97M-V": 65.0, "PBE0-D3(BJ)": 67.5, "r²SCAN-D4": 55.2, "LC-ωPBE-D3(BJ)": 70.3, "CCSD(T)": 78.0, "ωB97M-V in C-PCM": 76.9}], "agreement": {"margin": 4.0, "all methods": {"on_each_member's_sign": {"agree": 2, "disagree": 0}, "on_each_pair's_order": {"agree": 0, "disagree": 0, "too_close_to_tell": 1}}, "PBE0-D3(BJ) against ωB97M-V": {"on_each_member's_sign": {"agree": 2, "disagree": 0}, "on_each_pair's_order": {"agree": 0, "disagree": 0, "too_close_to_tell": 1}, "mean_difference": 1.9, "mean_absolute_difference_as_percent_of_the_mean_size": 3.0, "mean_absolute_difference_in_changes_between_members_as_percent_of_their_mean_size": null}, "r²SCAN-D4 against ωB97M-V": {"on_each_member's_sign": {"agree": 2, "disagree": 0}, "on_each_pair's_order": {"agree": 0, "disagree": 0, "too_close_to_tell": 1}, "mean_difference": -9.9, "mean_absolute_difference_as_percent_of_the_mean_size": 15.6, "mean_absolute_difference_in_changes_between_members_as_percent_of_their_mean_size": null}, "LC-ωPBE-D3(BJ) against ωB97M-V": {"on_each_member's_sign": {"agree": 2, "disagree": 0}, "on_each_pair's_order": {"agree": 0, "disagree": 0, "too_close_to_tell": 1}, "mean_difference": 5.15, "mean_absolute_difference_as_percent_of_the_mean_size": 8.1, "mean_absolute_difference_in_changes_between_members_as_percent_of_their_mean_size": null}, "CCSD(T) against ωB97M-V": {"on_each_member's_sign": {"agree": 2, "disagree": 0}, "on_each_pair's_order": {"agree": 0, "disagree": 0, "too_close_to_tell": 1}, "mean_difference": 11.6, "mean_absolute_difference_as_percent_of_the_mean_size": 18.3, "mean_absolute_difference_in_changes_between_members_as_percent_of_their_mean_size": null}, "ωB97M-V in C-PCM against ωB97M-V": {"on_each_member's_sign": {"agree": 2, "disagree": 0}, "on_each_pair's_order": {"agree": 0, "disagree": 0, "too_close_to_tell": 1}, "mean_difference": 11.4, "mean_absolute_difference_as_percent_of_the_mean_size": 17.9, "mean_absolute_difference_in_changes_between_members_as_percent_of_their_mean_size": null}}}, {"quantity": "the free energy of the whole reaction with the neutral reagent, between separate molecules with no explicit water at 25 °C, in kJ/mol", "methods_and_checks": ["Each cluster is a free molecule, whose name gives the bond that breaks after a dash, or as atoms 1 and 2 of its SMILES, and one step's rate isn't a film's etch rate. The functionals' values are def2-TZVPD single points by PySCF 2.15.1, in SMD water unless another continuum is named, on B3LYP-D4's structures, which a learned potential proposed, and with B3LYP-D4's vibrations. Any CCSD(T) is Psi4 1.11's DLPNO, with MP2's correction to the basis limit and ωB97M-V's solvation. The separate reactants are the cluster alone, and the etchant with its waters, each at 1 mol/L but for water, which is pure.", "Against eight measured equilibria, ωB97M-V's net reactions are 28 kJ/mol (109%) too favourable for the four in which HF replaces a borate's OH, and 6 (47%) off on average for the rest.", "Against the NBS tables (Wagman et al., J. Phys. Chem. Ref. Data 11, Suppl. 2, 1982), ωB97M-V in SMD hydrates a lone HF 14 kJ/mol (43%) too weakly, and a water 4 kJ/mol (16%) too strongly, which by itself makes the side with HF too high."], "members": [{"member": "Si(OH)₃–OSiH₃", "ωB97M-V": -29.5, "PBE0-D3(BJ)": -27.8, "r²SCAN-D4": -32.4, "LC-ωPBE-D3(BJ)": -26.5, "CCSD(T)": -28.0, "ωB97M-V in C-PCM": -26.4}, {"member": "Si(OSiH₃)(OH)₂–OSiH₃", "ωB97M-V": -26.8, "PBE0-D3(BJ)": -24.6, "r²SCAN-D4": -29.7, "LC-ωPBE-D3(BJ)": -23.0, "CCSD(T)": -25.6, "ωB97M-V in C-PCM": -24.1}], "agreement": {"margin": 4.0, "all methods": {"on_each_member's_sign": {"agree": 2, "disagree": 0}, "on_each_pair's_order": {"agree": 0, "disagree": 0, "too_close_to_tell": 1}}, "PBE0-D3(BJ) against ωB97M-V": {"on_each_member's_sign": {"agree": 2, "disagree": 0}, "on_each_pair's_order": {"agree": 0, "disagree": 0, "too_close_to_tell": 1}, "mean_difference": 1.95, "mean_absolute_difference_as_percent_of_the_mean_size": 6.9, "mean_absolute_difference_in_changes_between_members_as_percent_of_their_mean_size": null}, "r²SCAN-D4 against ωB97M-V": {"on_each_member's_sign": {"agree": 2, "disagree": 0}, "on_each_pair's_order": {"agree": 0, "disagree": 0, "too_close_to_tell": 1}, "mean_difference": -2.9, "mean_absolute_difference_as_percent_of_the_mean_size": 10.3, "mean_absolute_difference_in_changes_between_members_as_percent_of_their_mean_size": null}, "LC-ωPBE-D3(BJ) against ωB97M-V": {"on_each_member's_sign": {"agree": 2, "disagree": 0}, "on_each_pair's_order": {"agree": 0, "disagree": 0, "too_close_to_tell": 1}, "mean_difference": 3.4, "mean_absolute_difference_as_percent_of_the_mean_size": 12.1, "mean_absolute_difference_in_changes_between_members_as_percent_of_their_mean_size": null}, "CCSD(T) against ωB97M-V": {"on_each_member's_sign": {"agree": 2, "disagree": 0}, "on_each_pair's_order": {"agree": 0, "disagree": 0, "too_close_to_tell": 1}, "mean_difference": 1.35, "mean_absolute_difference_as_percent_of_the_mean_size": 4.8, "mean_absolute_difference_in_changes_between_members_as_percent_of_their_mean_size": null}, "ωB97M-V in C-PCM against ωB97M-V": {"on_each_member's_sign": {"agree": 2, "disagree": 0}, "on_each_pair's_order": {"agree": 0, "disagree": 0, "too_close_to_tell": 1}, "mean_difference": 2.9, "mean_absolute_difference_as_percent_of_the_mean_size": 10.3, "mean_absolute_difference_in_changes_between_members_as_percent_of_their_mean_size": null}}}]}